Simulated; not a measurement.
{"formula": "LiMgPaS4", "space_group": "Imma", "property": "band gap", "method": {"name": "HSE06, without phonons or spin–orbit coupling, but for the values that name the coupling", "program": "dft", "known_error": "In our three tests on gaps that end in an empty f level, HSE06 without spin–orbit coupling lay 0 to 1.1 eV above the measured optical gap."}, "notes": ["HSE06's band edges were sought on its k-mesh, at points where the ground state's bands lie at or near their edges, and where its own levels pointed to a narrower gap. So a place that symmetry doesn't fix is usually taken from those bands, and is only rough.", "The change that spin–orbit coupling makes to the gap is from HSE06 made self-consistent with it.", "Coordinates of k are in the reciprocal axes of the conventional cell.", "The remaining notes are on the crystal's structure and ground state.", "Few compounds of Pa have been made, so a missing competing phase is likelier than usual."], "structure": {"cell": {"a": 7.518, "b": 8.133, "c": 10.457}, "sites": [["Li", "4e", 0, 0.25, 0.6521], ["Mg", "4c", 0.25, 0.25, 0.25], ["Pa", "4a", 0, 0, 0], ["S", "8h", 0, 0.0288, 0.2464], ["S", "8i", 0.2332, 0.25, 0.9953]], "relaxed_in": "r²SCAN", "starting_structure": "a calculated one from the Alexandria database"}, "values": {"band_gap_eV": 2.93, "gap_type": "indirect", "valence_top_at": "near k = (0.6, 0.2, 0)", "conduction_bottom_at": "Γ", "least_direct_gap_eV": 2.99, "least_direct_gap_at": "zone-boundary point k = (0, 0, 1)", "band_gap_with_spin_orbit_eV": 2.79, "gap_type_with_spin_orbit": "direct, or nearly so", "least_direct_gap_with_spin_orbit_eV": 2.79}, "ground_state": {"method": "r²SCAN", "program": "dft", "energy_above_hull_meV_per_atom": 15, "band_gap_eV": 2.0, "band_gap_with_spin_orbit_eV": 1.82, "magnetic_order": "none"}, "run_times": {"this_property": ["HSE06 single point with band energies, 2 runs (14 atoms): 38 s (16 k-points, bands at 1 k-point) and 2.5 min (3×3×3 k-mesh, bands at 9 k-points) on 16 vCPUs (Intel Xeon).", "HSE06+SOC single point with band energies (14 atoms, 16 k-points, bands at 1 k-point): 3.3 min on 16 vCPUs (Intel Xeon).", "Together these used 1.7 vCPU-hours."]}}